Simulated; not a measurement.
{"formula": "Au3SnP7", "space_group": "P2_1/m", "property": "point defect", "of": {"defect": "Se on P's site", "site": ["P", "4f", 0.2812, 0.0917, 0.195]}, "method": {"name": "HSE06 supercell at one k-point, with the atoms held where r²SCAN left them after a search in PBEsol, and corrected for its size", "program": "VASP 6.6.1, with our DFT code for the band gap and the permittivities, and pydefect 0.10.1 for the correction"}, "notes": ["Only the nearest neighbours are listed, so longer bonds may be left out.", "A shallow level's depth isn't the hybrid's own, since the model takes its mass and permittivity from the study in r²SCAN."], "caution": "Some of these results are doubtful; see the notes after them.", "structure": {"cell": {"a": 6.331, "b": 11.06, "c": 6.449, "beta": 108.72}, "sites": [["Au", "2e", 0.0715, 0.25, 0.3157], ["Au", "4f", 0.3146, 0.6, 0.6881], ["Sn", "2e", 0.69, 0.25, 0.9585], ["P", "2e", 0.2635, 0.25, 0.7146], ["P", "4f", 0.1653, 0.0788, 0.8337], ["P", "4f", 0.2004, 0.5882, 0.2908], ["P", "4f", 0.2812, 0.0917, 0.195]], "relaxed_in": "r²SCAN", "starting_structure": "a calculated one from the Materials Project"}, "values": {"host_band_gap_eV": 0.47, "stable_charges": [1, 0], "transition_levels": [{"charges": "+1/0", "above_valence_band_eV": 0.46, "below_conduction_band_eV": 0.01, "kind": "shallow donor"}]}, "ground_state": {"method": "r²SCAN", "program": "our DFT code", "energy_above_hull_meV_per_atom": 0, "magnetic_order": "none"}, "notes_on_the_results": {"notes": ["Charges from +1 to −1 were calculated, in a supercell of 66 atoms whose images lie 10.4 Å apart. There, at one mean-value k-point, away from Γ, VASP relaxed 14 defect structures with PBEsol, and then, with r²SCAN, the best at each charge that the defect held. A relaxation stops, often at its first step in the second functional, once it is predicted to gain under 4 meV more in the first or 8 meV in the second, and that gain is counted. One that runs out of steps may have up to 50 meV left. The size correction (after Kumagai and Oba) uses a static permittivity of 16.7 to 19.2 by axis, from our DFT code's perturbation theory with r²SCAN. That functional gives this crystal a direct gap of only 0.41 eV, so the permittivity is a rough one, from a coarse k-mesh that avoids the points of high symmetry. Of three sites it is on the one that is lowest at a charge of +1, by 0.04 and 0.30 eV in PBEsol. Its other charges were started only there, and on another site its levels may differ. Of the four sites that P has, only three were calculated.", "VASP then ran HSE06 on two of the defect's structures and on the perfect cell, with the atoms held. Those are the states that were stable in r²SCAN or might become so, and the hybrid hasn't tested any other charge. The valence-band top is the perfect cell's highest level, moved by r²SCAN's step from its k-point to the true top, and the gap of 0.5 eV is HSE06's by our DFT code. These values leave out spin–orbit coupling, which widens the ground state's gap by 0.02 eV.", "As the Fermi level rises through the gap, the defect's charge goes from +1 to 0. (+1/0) is shallow: no deeper state of its electron was found, and a hydrogen-like model with a calculated band mass of 0.27 free-electron masses binds it by roughly 0.012 eV. No negative state was found to be stable in the gap.", "Counting from the valence-band top, the study from r²SCAN's energies, in the same gap, has (+1/0) shallow, about 0.012 eV from the conduction-band bottom by a hydrogen-like model.", "At a charge of +1, it has 2 P at 2.29 to 2.34 Å and 2 Au at 2.69 Å, where P had 2 P at 2.20 Å and 2 Au at 2.43 to 2.47 Å.", "In HSE06 some of the charge is in a band at a charge of 0, so that state is left out.", "These further numbers aren't settled. A state at a charge of 0 isn't counted, since some of the charge is in a band. If it is counted, then by HSE06's own states, at +1 and 0, (+1/0) lies 0.25 eV inside the conduction band. The energy of so spread an electron depends on the cell. At its one k-point, the perfect crystal's lowest empty level lies 0.51 eV above the conduction-band bottom, and the electron gains up to 0.10 eV by exchange with itself.", "The remaining notes are on the crystal's structure and ground state.", "In r²SCAN, a gap as narrow as this crystal's is often half the real one, or less."], "on_the_method": {"known_error": "Twenty donors' levels were 0.13 eV from measured ones on average, but the eight deeper than 0.1 eV were 0.3 off and the worst 1.2."}}, "run_times": {"this_property": ["Our DFT code, r²SCAN single point (22 atoms, 24 k-points): 18 s on 4 vCPUs (AMD EPYC).", "Our DFT code, HSE06 single point with band energies, 3 runs (22 atoms, 40 k-points): from 3.0 min (bands at 4 k-points) to 4.3 min (bands at 10 k-points) on 32 vCPUs (AMD EPYC), summing to 12 min.", "Our DFT code, r²SCAN single point with band energies (22 atoms, 48 k-points, bands at 4 k-points): 10 s on 16 vCPUs (AMD EPYC).", "Our DFT code, r²SCAN DFPT permittivity and Born charges with their ground state (22 atoms, 18 k-points): 3.5 min on 16 vCPUs (AMD EPYC).", "Our DFT code, r²SCAN DFPT Γ-point phonons with their ground state (22 atoms, 18 k-points): 26 min on 16 vCPUs (AMD EPYC).", "pydefect, finite-size charge corrections, 14 runs: 2 s each on 4 vCPUs, summing to 28 s.", "Its runs, timed or not, include those on the perfect crystal, and the semilocal search for the defect's structures."]}}